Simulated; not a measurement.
{"formula": "C3H12NNaO8P2", "space_group": "P-1", "property": "doping limits", "method": {"name": "r²SCAN+rVV10 supercells of the charged native defects, at one k-point, corrected for their size, and set against HSE06's band edges", "program": "VASP 6.6.1, with our DFT code for the band edges and the permittivity, and pydefect 0.10.1 for the correction", "known_error": "Where two crystals' limits differed by 0.75 eV or more, the one with the lower value had reached the higher measured carrier density in 26 of 26 p-type pairs, mostly against three oxides, and 36 of 47 n-type ones, and in wide gaps the limits can be too hopeful by 0.7 eV or more."}, "notes": ["A limit is the Fermi level at which the first of these native defects costs nothing, and says nothing of whether a dopant dissolves or is shallow.", "The remaining notes are on the crystal's structure and ground state.", "The gap in r²SCAN+rVV10 is typically 20 to 30% too narrow, by our tests."], "values": {"host_band_gap_eV": 6.67, "p_type_limit_above_valence_band_eV": null, "n_type_limit_below_conduction_band_eV": null, "growth_for_these_limits": "the one that needs the least gas", "are_only_lower_bounds": true}, "structure": {"cell": {"a": 5.827, "b": 9.062, "c": 9.229, "alpha": 85.86, "beta": 77.03, "gamma": 87.71}, "sites": [["Na", "2i", 0.2012, 0.3996, 0.3808], ["C", "2i", 0.1155, 0.0143, 0.8091], ["C", "2i", 0.1696, 0.9446, 0.6597], ["C", "2i", 0.3363, 0.8088, 0.6459], ["P", "2i", 0.2363, 0.6614, 0.7929], ["P", "2i", 0.3518, 0.744, 0.457], ["O", "2i", 0.0177, 0.3701, 0.1955], ["O", "2i", 0.1587, 0.6387, 0.4594], ["O", "2i", 0.261, 0.7279, 0.942], ["O", "2i", 0.3567, 0.8772, 0.3472], ["O", "2i", 0.3603, 0.2997, 0.9727], ["O", "2i", 0.3962, 0.3389, 0.5783], ["O", "2i", 0.4133, 0.5331, 0.7595], ["O", "2i", 0.4305, 0.1597, 0.3411], ["N", "2i", 0.0133, 0.1656, 0.7876], ["H", "2i", -0.0154, 0.9519, 0.8908], ["H", "2i", 0.0045, 0.9144, 0.6333], ["H", "2i", 0.0432, 0.785, 0.113], ["H", "2i", 0.1352, 0.2316, 0.7167], ["H", "2i", 0.1321, 0.8414, 0.2604], ["H", "2i", 0.2483, 0.0284, 0.5735], ["H", "2i", 0.2291, 0.3285, 0.0559], ["H", "2i", 0.2725, 0.0255, 0.8525], ["H", "2i", 0.3809, 0.3856, 0.9002], ["H", "2i", 0.4251, 0.7161, 0.9705], ["H", "2i", 0.3958, 0.4235, 0.6462], ["H", "2i", 0.4124, 0.0509, 0.3424]], "relaxed_in": "r²SCAN+rVV10", "starting_structure": "a measured one from the Crystallography Open Database"}, "ground_state": {"method": "r²SCAN+rVV10", "program": "our DFT code", "energy_above_hull_meV_per_atom": 109, "magnetic_order": "none"}, "notes_on_the_results": {"notes": ["The limits are from vacancies of Na, C, P, O, N and H; the vacancies of whole C₃P₂NH₁₀O₇ and H₂O groups; interstitial Na, C, P, O, N and H; the antisites Na on C, Na on P, Na on O, Na on N, Na on H, C on Na, C on P, C on O, C on N, C on H, P on Na, P on C, P on O, P on N, P on H, O on Na, O on C, O on P, O on N, O on H, N on Na, N on C, N on P, N on O, N on H, H on Na, H on C, H on P, H on O and H on N. Of the sites of O and H, only three each were calculated. Net charges are in brackets, with any spin. The elements' usual charges are no guide here, so each is taken with its electrons paired at growing charges of both signs, up to one that is too great for it, and beyond 4 only as far as its ions' full charges lead. One that involves only Na keeps its usual charge, though. Unpaired electrons are tried where one of those states has a level for them. A listed state needn't be the defect's stable one anywhere in the gap, and at a high charge may include carriers that the host traps beside it. A defect that rebuilds its bonds in a way that wasn't calculated may cost less, which would make a limit too hopeful. No group was calculated as an interstitial. The supercell has 108 atoms, and its images lie 9.7 Å apart. There, at one mean-value k-point, away from Γ, VASP relaxed 773 defect structures with PBEsol, and then, with r²SCAN+rVV10, each defect's best at each charge that it held. A relaxation stops, often at its first step in the second functional, once it is predicted to gain under 4 meV more in the first or 8 meV in the second, and that gain is counted. One that runs out of steps may have up to 50 meV left. The size correction (after Kumagai and Oba) uses a static permittivity of 4.3 to 5.6 by axis.", "Aligned by the mean electrostatic potential, HSE06's valence-band top lies 0.72 eV below r²SCAN+rVV10's, and its conduction-band bottom 0.44 eV above r²SCAN+rVV10's, whose gap is 5.52 eV with the supercell's settings. HSE06 can make a gap this wide too narrow, and both limits too hopeful. In our tests the limits were up to 0.7 eV too hopeful in main-group oxides and nitrides, and the gaps fell shortest in salts, while those of titanates and a tantalate were about right. The chemical potentials are bounded by the crystal's competing phases, calculated in our DFT code with r²SCAN+rVV10 at 0 K, and by H₂, N₂ and O₂ at 1000 K and 1 bar, with free energies from CODATA and the NIST-JANAF tables. Any lower form of its own formula is ignored. These energies put the crystal 109 meV per atom above its competing phases of other formulas, so it is taken as level with them, which narrows the chemical potentials' range or fixes them. No growth is in equilibrium with so unstable a crystal. Its own atoms' chemical potentials are on average 0.11 eV higher than those that are used, and one element's may be many times that, which could shift a limit either way.", "p-type limit: not settled, since the atoms didn't settle around the N vacancy (+) and one form of H on C (+), which might pin first. The structures that did settle put it at 1.96 eV or more, counted from the valence-band top into the gap. With the Fermi level at that value, interstitial H (+) and O on N (+) cost nothing. This is with chemical potentials, counted from the elements at 0 K, of −2.93 eV for Na, 0.00 eV for C, −1.84 eV for P, −2.56 eV for O, −1.55 eV for N and −0.32 eV for H, in equilibrium with elemental C, solid CH₄ from the Materials Project, solid NaH₂PO₄ from the Materials Project, solid NH₄H₂PO₄ from the Materials Project and solid H₂O from the Materials Project. By these energies the crystal can't form from H₂, N₂ and O₂ at 1000 K and 1 bar (−0.71 eV for H, −1.03 eV for N and −1.10 eV for O), so the growth that needs the least of those gases is taken, whether or not it is the best. For p-type doping it is usually the worst.", "In that growth, with the Fermi level at the valence-band top, the formation energies, in the order in which the donors would pin it, are −1.96 eV for interstitial H (+), −1.96 eV for O on N (+), −2.49 eV for Na on N (2+), −1.03 eV for interstitial Na (+), −2.00 eV for O on N (2+, spin 1/2), −1.00 eV for P on C (+), −0.73 eV for the H vacancy (+), −0.65 eV for H on O (+), −0.65 eV for H on C (+), −0.65 eV for Na on C (+), −1.80 eV for Na on O (3+), −0.34 eV for C on P (+), −0.58 eV for P on Na (2+), −0.38 eV for the O vacancy (2+), −0.17 eV for N on C (+), −0.46 eV for O on H (3+), −0.02 eV for C on H (3+), −0.02 eV for P on Na (3+, spin 1/2), 0.18 eV for interstitial P (2+, spin 1/2), 0.74 eV for C on H (2+, spin 1/2), 0.77 eV for Na on O (2+, spin 1/2), 0.49 eV for O on H (+), 1.26 eV for O on C (2+), 0.63 eV for Na on O (+), 0.63 eV for the O vacancy (+, spin 1/2), 1.32 eV for P on H (2+), 2.01 eV for P on O (2+, spin 1/2), 1.60 eV for P on Na (+, spin 1/2), 1.69 eV for N on O (+), 3.75 eV for N on P (2+), 3.75 eV for H on P (2+, spin 1), 2.06 eV for interstitial N (+), 2.10 eV for P on O (+), 2.18 eV for C on H (+), 2.26 eV for P on H (+, spin 1/2), 4.69 eV for N on H (2+), 5.05 eV for N on Na (2+), 2.69 eV for interstitial P (+), 4.23 eV for H on P (+, spin 1/2), 4.62 eV for N on H (+, spin 1/2), 5.09 eV for N on Na (+, spin 1/2), 5.74 eV for the P vacancy (+), 6.18 eV for N on P (+, spin 1/2) and 9.08 eV for O on P (+). Where a defect costs more at a greater charge, by these energies it never takes that charge with the Fermi level in the gap. For the C vacancy (2+), the P vacancy (3+), the P vacancy (2+), a lower form of the O vacancy (2+), the N vacancy (3+), the H vacancy (3+), the C₃P₂NH₁₀O₇ vacancy (+), interstitial C (2+), interstitial P (3+), interstitial P (5+), interstitial O (2+), interstitial N (3+), Na on C (3+), Na on P (2+), Na on P (4+), Na on N (+), Na on H (2+), Na on H (4+), C on Na (+), C on Na (3+), C on O (2+), C on O (4+), a lower form of C on H (+), P on Na (4+), P on O (3+), P on O (5+), P on O (7+), P on N (2+), a lower form of P on H (2+), O on Na (+), O on Na (3+), a lower form of O on C (2+), O on N (3+), a lower form of O on H (+), a lower form of N on Na (2+), N on Na (4+), a lower form of N on H (2+), H on Na (2+), H on Na (4+), H on N (2+) and H on N (4+) there is only a rough estimate from PBEsol, by which each would pin the Fermi level later. Interstitial H (+) has 1 O at 0.98 Å.", "n-type limit: not settled, since the atoms didn't settle around H on P (2−), which might pin first. The structures that did settle put it at 3.22 eV or more, counted from the conduction-band bottom into the gap. With the Fermi level at that value, the H vacancy (−) costs nothing. This is with chemical potentials, counted from the elements at 0 K, of −2.40 eV for Na, 0.00 eV for C, −2.32 eV for P, −2.57 eV for O, −1.03 eV for N and −0.32 eV for H, in equilibrium with elemental C, N₂ gas at 1000 K and 1 bar, solid CH₄ from the Materials Project, solid NaH₂PO₄ from the Materials Project, solid NH₄H₂PO₄ from the Materials Project and solid Na₂HPO₄·7H₂O from the Materials Project. By these energies the crystal can't form from H₂, N₂ and O₂ at 1000 K and 1 bar (−0.71 eV for H, −1.03 eV for N and −1.10 eV for O), so the growth that needs the least of those gases is taken, whether or not it is the best. For p-type doping it is usually the worst.", "In that growth, with the Fermi level at the conduction-band bottom, the formation energies, in the order in which the acceptors would pin it, are −3.22 eV for the H vacancy (−), −3.03 eV for C on N (−), −2.83 eV for the N vacancy (−), −2.53 eV for N on O (−), −7.45 eV for the P vacancy (3−), −4.96 eV for Na on P (2−), −2.29 eV for the Na vacancy (−), −4.57 eV for interstitial O (2−), −2.22 eV for H on C (−), −6.63 eV for H on P (3−, spin 1/2), −2.05 eV for O on H (−), −6.91 eV for H on P (4−), −1.60 eV for N on C (−), −1.60 eV for C on P (−), −2.93 eV for the P vacancy (2−, spin 1/2), −2.53 eV for the H₂O vacancy (2−), −3.69 eV for C on H (3−), −1.93 eV for C on H (2−, spin 1/2), −2.64 eV for Na on P (3−, spin 1/2), −1.69 eV for C on O (2−), −1.55 eV for N on P (2−), −2.99 eV for Na on P (4−), −1.13 eV for O on Na (2−, spin 1/2), −1.02 eV for H on N (2−), −0.43 eV for interstitial H (−), −0.41 eV for the H₂O vacancy (−, spin 1/2), −0.31 eV for H on O (−), −0.30 eV for interstitial O (−, spin 1/2), −0.88 eV for P on C (3−), −0.18 eV for N on Na (2−), 0.41 eV for C on Na (3−), 0.29 eV for P on C (2−, spin 1/2), 0.31 eV for C on O (−, spin 1/2), 0.78 eV for P on H (2−), 0.53 eV for P on O (−), 0.55 eV for P on C (−), 1.29 eV for O on P (2−, spin 1/2), 1.62 eV for interstitial C (2−), 2.15 eV for P on Na (2−), 1.96 eV for N on P (−, spin 1/2), 2.14 eV for interstitial P (−), 2.14 eV for O on Na (−), 2.46 eV for interstitial N (−), 2.73 eV for interstitial C (−, spin 1/2), 2.79 eV for N on Na (−, spin 1/2), 2.95 eV for P on Na (−, spin 1/2), 3.26 eV for P on H (−, spin 1/2), 3.58 eV for C on H (−), 4.67 eV for Na on O (−) and 5.34 eV for O on P (−). Where a defect costs more at a greater charge, by these energies it never takes that charge with the Fermi level in the gap. For the C vacancy (2−), the C vacancy (4−), the P vacancy (−), the P vacancy (5−), the O vacancy (2−), the O vacancy (4−), the N vacancy (3−), the H₂O vacancy (4−), a lower form of interstitial C (2−), interstitial C (4−), a lower form of interstitial P (−), interstitial P (3−), interstitial P (2−), interstitial O (4−), a lower form of interstitial N (−), interstitial N (3−), a lower form of interstitial H (−), interstitial H (3−), Na on C (−), Na on C (3−), a lower form of Na on P (4−), a lower form of Na on O (−), Na on O (3−), Na on O (2−), Na on N (2−), C on Na (−), a lower form of C on Na (3−), C on Na (2−), C on Na (4−), a lower form of C on P (−), a lower form of C on O (2−), C on O (4−), C on N (3−), a lower form of C on H (−), a lower form of P on Na (2−), P on Na (4−), a lower form of P on C (3−), a lower form of P on C (2−, spin 1/2), P on C (4−), P on N (2−), P on N (4−), a lower form of P on H (2−), P on H (4−), P on H (3−), a lower form of O on Na (−), O on Na (3−), O on C (2−), O on C (4−), O on C (6−), a lower form of O on P (−), O on P (3−), O on P (5−), O on P (7−), O on N (−), O on N (3−), O on H (3−), a lower form of N on Na (2−), N on Na (4−), N on C (3−), N on C (5−), N on C (7−), N on P (4−), N on P (6−), N on P (8−), N on H (2−), N on H (4−), H on Na (2−), H on Na (4−), H on C (3−), a lower form of H on O (−), H on O (3−), a lower form of H on N (2−) and H on N (−) there is only a rough estimate from PBEsol, by which each would pin the Fermi level later. Around the H vacancy (−), its nearest O (at first 1.02 Å away) moves about 0.25 Å outwards.", "The C vacancy (4+), the C vacancy (3+), the O vacancy (4+), the O vacancy (3+), the C₃P₂NH₁₀O₇ vacancy (3+), the H₂O vacancy (2+), the H₂O vacancy (+), interstitial C (4+), interstitial C (3+), interstitial O (4+), interstitial O (3+), interstitial H (3+), interstitial H (2+), Na on N (4+), Na on N (3+), C on P (3+), C on P (2+), C on O (6+), C on N (+), P on C (3+), P on C (2+), P on N (4+), P on N (3+), P on H (4+), P on H (3+), O on C (4+), O on C (+), O on C (3+), O on P (3+), O on P (2+), O on H (2+), N on C (3+), N on C (2+), N on P (4+), N on P (3+), N on O (3+), N on O (2+), N on H (4+), N on H (3+), H on C (3+), H on C (2+), H on P (4+), H on O (3+) and H on O (2+) are left out, since each doesn't hold that charge here, and takes electrons from the valence band or from distant atoms. The H vacancy (3−), the H vacancy (2−), the C₃P₂NH₁₀O₇ vacancy (−), Na on N (4−), Na on H (2−), Na on H (−), C on P (3−), C on P (2−), P on O (3−), P on O (2−), N on O (3−), N on O (2−) and H on N (4−) are left out, since each doesn't hold that charge here, and gives electrons to the conduction band or to distant atoms. H on P (3+) is left out, since it gave no energy, so a limit may in truth lie deeper in the gap. Whether a defect holds a charge was tested only in PBEsol or r²SCAN, so a state that is left out might be held with the Fermi level between r²SCAN's band edge and HSE06's. One of the runs for each of interstitial C (2+), interstitial O (4+), Na on P (2+), O on Na (3+), N on H (2+), H on P (2+, spin 1) and H on P (4+) gave no usable energy, so a cheaper form may have been missed."]}, "run_times": {"this_property": ["Our DFT code, r²SCAN single point, 2 runs (54 atoms): 8 s (24 k-points) and 18 s (84 k-points) on 16 vCPUs (AMD EPYC).", "Our DFT code, r²SCAN single point with band energies, 2 runs (54 atoms, 24 k-points): 17 s (bands at 29 k-points) and 20 s (bands at 85 k-points) on 16 vCPUs (AMD EPYC).", "Our DFT code, HSE06 single point (54 atoms, 12 k-points): 1.9 min on 16 vCPUs (AMD EPYC).", "Our DFT code, r²SCAN single point with band energies (54 atoms, 40 k-points, bands at 4 k-points): 12 s on 16 vCPUs (AMD EPYC).", "Our DFT code, r²SCAN DFPT Γ-point phonons, permittivity and Born charges with their ground state (54 atoms, 24 k-points, further k-points of its own for the field's response): 2.5 min on 16 vCPUs (AMD EPYC).", "pydefect, finite-size charge corrections, 923 runs: 1 to 5 s each on 4 vCPUs, summing to 38 min.", "Our DFT code, r²SCAN DFPT permittivity and Born charges with their ground state (54 atoms, 24 k-points, further k-points of its own for the field's response): 65 s on 16 vCPUs (AMD EPYC).", "Our DFT code, RPA@r²SCAN dielectric matrix at one q-point with its ground state (54 atoms, 2 k-points, 1,975 empty bands, 150 eV screening cutoff): 2.5 min on 16 vCPUs (Intel Xeon).", "Our DFT code, DD-RSH-CAM single point (54 atoms, 12 k-points): 99 s on 16 vCPUs (AMD EPYC).", "Its runs, timed or not, include those on the perfect crystal, and any on an element, but not those behind its hull of competing phases."]}}